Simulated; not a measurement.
{"formula": "K2FeBr4", "space_group": "P-1", "property": "refractive index and optical absorption", "method": {"name": "r²SCAN+U+rVV10 by independent particles, moved to HSE06's gap, without excitons, local fields, phonons or spin–orbit coupling", "program": "dft", "known_error": "We have no test on magnets, and in our tests on 54 other crystals with direct gaps over 1.2 eV, it missed the refractive index measured below the gap by 3% on average."}, "notes": ["In a magnet one shift for all transitions is crude, and those within an ion's own shell, which colour many such crystals, are missing.", "The onsets share the error of HSE06's gap. In our tests on 44 magnetic insulators of 3d metals, HSE06 missed the measured gap, mostly an edge of absorption, by 0.7 eV on average, and was usually too wide.", "The remaining notes are on the crystal's structure and ground state.", "In our tests on five chlorides and bromides, the gap in r²SCAN with a U was up to 1.5 eV too narrow.", "r²SCAN+U+rVV10 can choose the wrong magnetic order, or give one to a crystal that really has none.", "With a U, an order of the d orbitals can distort a crystal far more than it really does."], "structure": {"cell": {"a": 7.269, "b": 7.391, "c": 8.939, "alpha": 89.46, "beta": 71.49, "gamma": 89.14}, "sites": [["K", "2i", 0.2169, 0.2278, 0.446], ["K", "2i", 0.2576, 0.2667, 0.9351], ["Fe", "2i", 0.2319, 0.7489, 0.6971], ["Br", "2i", 0.002, 0.4963, 0.7448], ["Br", "2i", 0.0017, 0.9961, 0.2285], ["Br", "2i", 0.4099, 0.763, 0.4146], ["Br", "2i", 0.4185, 0.7349, 0.8805]], "relaxed_in": "r²SCAN+U+rVV10 (U = 2.5 eV on Fe)", "starting_structure": "a calculated one from the Alexandria database"}, "values": {"refractive_index_at_long_wavelengths": 1.72, "electronic_permittivity": 2.94, "refractive_index_at_589_nm": 1.75, "refractive_index_at_589_nm_by_polarisation": {"at 17° from b": 1.73, "nearly perpendicular to the bc plane": 1.75, "at 18° from c": 1.76}, "birefringence_at_long_wavelengths": 0.022, "birefringence_at_589_nm": 0.024, "abbe_number": 30, "onset_of_direct_absorption_at_1_per_μm_eV": 3.88, "onset_above_band_gap_eV": 0.26, "onset_of_direct_absorption_at_10_per_μm_eV": 4.9, "direct_absorption_at_589_nm_per_μm": 0, "efficiency_of_an_ideal_solar_cell_0.5_μm_thick_by_direct_absorption_percent": 0.2}, "ground_state": {"method": "r²SCAN+U+rVV10", "program": "dft", "energy_above_hull_meV_per_atom": 29, "magnetic_order": "antiferromagnetic"}, "notes_on_the_results": {"notes": ["Every transition is moved up by 0.69 eV, which makes the least direct gap 3.62 eV, as in HSE06. That is also its band gap.", "The transition across r²SCAN+U+rVV10's least direct gap is forbidden or nearly so: its Kane energy 2|p|²/m is under 0.01 eV. The first transition at that point whose mean Kane energy is 1 eV or more lies 2.86 eV higher.", "Some polarisation reaches 1 per μm at 3.65 eV, and each has done so by 4.36 eV. But they don't all reach it at once until 4.57 eV.", "Up to 11 eV, the mean ε₂, smoothed by 0.1 eV, has peaks of 0.26 at 4.0 eV, 1.0 at 5.2 eV, 1.5 at 6.5 eV and 4.4 at 8.7 eV.", "The remaining notes are on the crystal's structure and ground state.", "The crystal's relaxation began in space group P2_1/m with 14 atoms in the primitive cell, and didn't keep that symmetry."]}, "run_times": {"this_property": ["HSE06 single point with band energies (28 atoms, 8 k-points, bands at 4 k-points, spin-polarised): 81 s on 32 vCPUs (Intel Xeon).", "r²SCAN+U+rVV10 single point with independent-particle optics (28 atoms, 60 k-points, 301 bands, k·p interpolation between the k-points, spin-polarised): 2.1 min on 16 vCPUs (AMD EPYC).", "r²SCAN+U+rVV10 single point with independent-particle optics (28 atoms, 60 k-points, 1 k-point for the optics, 84 empty bands, spin-polarised): 4.6 min on 16 vCPUs (Intel Xeon).", "Together these used 2.5 vCPU-hours."]}}